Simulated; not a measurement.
{"formula": "MoMn4Ru", "space_group": "F-43m", "property": "Mössbauer parameters", "of": {"nucleus": "99Ru"}, "method": {"name": "r²SCAN", "program": "dft", "known_error": "In our tests its isomer shifts missed 11 measured ones by 0.06 mm/s on average, of a range of 1.9."}, "notes": ["The parameters are for atoms at rest. Velocities are for the γ ray of 89.4 keV. The coupling is eQVzz, for the excited level's tabulated quadrupole moment Q of +231 mb (Stone, IAEA, INDC(NDS)-0833, 2021).", "The hyperfine field rests on the calculated magnetic order, leaves out its orbital and dipolar parts, which can be as large, and isn't given as a value. In our tests on two oxides, with parallel spins, it was 0.9 and 2.9 times the measured one.", "The isomer shift is against Ru metal, from the density at the nucleus by a straight line that is fitted to the measured shifts of 11 sites. Four of those are complex ions, which we calculated in salts of our own choice. We haven't compared this nucleus's calculated couplings with measured ones.", "The gradients are those of the magnetic state, whose order, uneven filling of the orbitals or slight distortion can give a site a gradient or an asymmetry that the structure's symmetry forbids.", "Where the asymmetry is near 1, the signs and Vzz's axis say little.", "The remaining notes are on the crystal's structure and ground state.", "r²SCAN can give a metal moments that are too large, or that the real one lacks, and can choose the wrong order."], "caution": "The crystal's structure or ground state is in some doubt; see the notes after the results.", "structure": {"cell": {"a": 6.825}, "sites": [["Mo", "4a", 0, 0, 0], ["Mn", "16e", 0.6245, 0.6245, 0.6245], ["Ru", "4c", 0.25, 0.25, 0.25]], "relaxed_in": "r²SCAN", "starting_structure": "a calculated one from the Alexandria database"}, "values": {"sites": {"Ru": {"isomer_shift_mm_per_s": -0.2, "quadrupole_coupling_mm_per_s": -0.19, "Vzz_1e21_V_per_m2": -2.43, "asymmetry": 0.86, "Vzz_axis": "along ⟨100⟩", "contact_hyperfine_field_T": null}}}, "ground_state": {"method": "r²SCAN", "program": "dft", "energy_above_hull_meV_per_atom": 235, "magnetic_order": "antiferromagnetic"}, "notes_on_the_results": {"notes": ["At Ru the calculation gives a contact hyperfine field of zero.", "By Löwdin's projections, Ru's d orbitals hold 7.38 electrons, and dxy + dx²−y² − (dxz + dyz)/2 − dz² is −0.03, with z along the axis of Vzz. These counts move charge from anions to cations, so they compare only between sites with like neighbours, and to about 0.03 electron. A positive imbalance makes Vzz more positive, but uneven p orbitals, which aren't counted, often outweigh it.", "The structure's symmetry would allow no gradient at Ru, but the magnetic order, or a distortion too slight to be shown, breaks that symmetry.", "The remaining notes are on the crystal's structure and ground state.", "In its magnetic order, a distortion strains the crystal by up to 0.8% and shifts atoms by up to 0.07 Å, which is averaged out in the structure that is given."]}, "run_times": {"this_property": ["r²SCAN single point with electric field gradients, 2 runs (12 atoms, spin-polarised): 36 s (500 k-points) and 64 s (1,176 k-points) on 16 vCPUs (AMD EPYC).", "r²SCAN single point (12 atoms, 500 k-points, spin-polarised): 41 s on 16 vCPUs (AMD EPYC).", "Together these used 38 vCPU-minutes."]}}